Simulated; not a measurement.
{"formula": "PdAu4In", "space_group": "C2/m", "property": "Mössbauer parameters", "of": {"nucleus": "197Au"}, "method": {"name": "r²SCAN", "program": "dft", "known_error": "Those of linear gold(I) were 11 to 38% too small, and those of square-planar gold(III) up to 1.9 mm/s off, most of all where the measured one is near zero."}, "notes": ["Spin–orbit coupling is left out, which can move the gradients at and beside Au and In. In our tests it moved some heavy elements' by next to nothing, and Bi's in Bi₂Se₃ by over half."], "caution": "Some of these results are doubtful; see the notes after them.", "structure": {"cell": {"a": 9.467, "b": 4.169, "c": 5.734, "beta": 111.51}, "sites": [["Pd", "2a", 0, 0, 0], ["Au", "4i", 0.3343, 0, 0.6695], ["Au", "4i", 0.3351, 0, 0.1628], ["In", "2c", 0, 0, 0.5]], "relaxed_in": "r²SCAN", "starting_structure": "a calculated one from the Alexandria database"}, "values": {"sites": {"Au1": {"isomer_shift_mm_per_s": null, "quadrupole_splitting_mm_per_s": 0.83, "Vzz_1e21_V_per_m2": 7.35, "asymmetry": 0.65, "Vzz_axis": "at 64° to its shortest bond (to Au)"}, "Au2": {"isomer_shift_mm_per_s": null, "quadrupole_splitting_mm_per_s": -0.87, "Vzz_1e21_V_per_m2": -8.21, "asymmetry": 0.15, "Vzz_axis": "at 42° to its shortest bond (to Au)"}}}, "ground_state": {"method": "r²SCAN", "program": "dft", "energy_above_hull_meV_per_atom": 20, "magnetic_order": "none"}, "notes_on_the_results": {"notes": ["The parameters are for atoms at rest. Velocities are for the γ ray of 77.3 keV. The splitting has the sign of eQVzz, for the ground level's tabulated quadrupole moment Q of +547 mb (Stone, IAEA, INDC(NDS)-0833, 2021). A site's number counts its element's sites in the structure's order.", "At Au1 the isomer shift comes out as +0.09 mm/s.", "At Au1, a coarser mesh of k-points changes the quadrupole splitting by 0.05 mm/s.", "At Au2 the isomer shift comes out as +0.23 mm/s.", "At Au2, a coarser mesh of k-points changes the quadrupole splitting by 0.05 mm/s.", "By Löwdin's projections in the DFT code, Au1's d orbitals hold 9.72 electrons, and dxy + dx²−y² − (dxz + dyz)/2 − dz² is +0.02, with z along the axis of Vzz; Au2's d orbitals hold 9.74 electrons, and dxy + dx²−y² − (dxz + dyz)/2 − dz² is −0.02, with z along the axis of Vzz. These counts move charge from anions to cations, so they compare only between sites with like neighbours, and to about 0.03 electron. A positive imbalance makes Vzz more positive, but uneven p orbitals, which aren't counted, often outweigh it.", "The isomer shift is against a source in Pt, from the density at the nucleus by a straight line that is fitted to the measured shifts of 12 sites. It misses those by nearly a fifth of their range, so the shift isn't given as a value."]}, "run_times": {"this_property": ["r²SCAN single point with electric field gradients (6 atoms, 3,840 k-points): 66 s on 16 vCPUs (Intel Xeon).", "r²SCAN single point with electric field gradients on a coarser k-mesh as a check (6 atoms, 1,760 k-points): 42 s on 4 vCPUs (Intel Xeon).", "r²SCAN single point (6 atoms, 972 k-points): 53 s on 4 vCPUs (AMD EPYC).", "Together these used 24 vCPU-minutes."]}}